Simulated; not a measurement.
{"formula": "Fe5Al3B2", "space_group": "P4/mbm", "property": "magnetic moments under pressure", "method": {"name": "r²SCAN, from cells of slightly less and more volume with the shape and atoms relaxed, at 0 K", "program": "dft", "known_error": "In our tests of r²SCAN on three strongly magnetic metals, the net moment's fall with pressure was within 12% of the measured one in two of them, but three times too small in YFe₂, and in 29 crystals whose d ln m/d ln V was 1 or more, another meta-GGA found no magnetic order in half, and typically differed by a factor of two in the rest."}, "notes": ["The remaining notes are on the crystal's structure and ground state.", "r²SCAN puts the magnetic metals Cr, Fe and Co too low in energy beside many of their compounds, so one that has been made can seem unstable, most of all where that element is among its competing phases.", "r²SCAN can give a metal moments that are too large, or that the real one lacks, and can choose the wrong order."], "structure": {"cell": {"a": 8.658, "c": 2.866}, "sites": [["Fe", "2c", 0, 0.5, 0.5], ["Fe", "8j", 0.0664, 0.2182, 0.5], ["Al", "2a", 0, 0, 0], ["Al", "4g", 0.1773, 0.6773, 0], ["B", "4g", 0.3761, 0.8761, 0]], "relaxed_in": "r²SCAN", "starting_structure": "a calculated one from the Alexandria database"}, "values": {"log_moment_slope_with_log_volume": 1.89, "hydrostatic_bulk_modulus_GPa": 154}, "ground_state": {"method": "r²SCAN", "program": "dft", "energy_above_hull_meV_per_atom": 114, "magnetic_order": "antiferromagnetic"}, "notes_on_the_results": {"notes": ["With 2% less and more volume (steps of 0.02 in ln V), and the shape and atoms relaxed, in the same magnetic order, the pressure changes by +3.22 and −2.94 GPa, which is a bulk modulus of 154 GPa. Each 1% of volume changes a by 0.34% and c by 0.32%.", "The integral of the spin density's size, which is 1.06 μB per atom, changes by −3.85% when squeezed and by +3.69% when stretched, so d ln m/d ln V is 1.89."]}, "run_times": {"this_property": ["r²SCAN relaxation in a fixed cell, 7 runs (40 atoms, 192 k-points, spin-polarised): from 40 s (1 step) to 1.7 min (4 steps) on 16 vCPUs (AMD EPYC), summing to 7.8 min."]}}